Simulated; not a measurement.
{"formula": "CePt", "space_group": "Cmcm", "property": "Bader charges", "method": {"name": "r²SCAN, with Bader's analysis of the density", "program": "our DFT code", "known_error": "In our tests on over 100 crystals, our DFT code's and VASP's mean charges of an element differed by 0.01 e in the median, and by about 0.3 e at most, in perchlorates, where our DFT code's match a calculation with all the electrons."}, "notes": ["A Bader charge is not an oxidation state: in a salt it's usually smaller, and in an alloy it also counts how the atoms share the space.", "Our own script averages the atoms' charges, and gives any maximum of the density on a bond between two like atoms of a non-metal or metalloid to those atoms.", "Electrons between the atoms, as in an electride, count as an atom's unless the density has a maximum there.", "The values leave out spin–orbit coupling.", "The remaining notes are on the crystal's structure and ground state.", "One compound that might be among its lowest competing phases, Ce₅Pt₄ (structure by analogy, space group Pnma, with 36 atoms in its primitive cell), went uncalculated, so the energy above the hull may be too low.", "r²SCAN leaves the 4f electron of trivalent Ce at the Fermi level, which can make an insulator a metal. A partly filled 4f shell has several states in r²SCAN, and a calculation can end in one that is up to 0.1 eV per atom above the lowest.", "r²SCAN can give a metal moments that are too large, or that the real one lacks, and can choose the wrong order."], "caution": "The crystal's structure or ground state is in some doubt; see the notes after the results.", "values": {"mean_charges_e": {"Ce": 1.49, "Pt": -1.49}, "mean_basin_volumes_Å3": {"Ce": 20.6, "Pt": 27.6}}, "structure": {"cell": {"a": 3.899, "b": 11.183, "c": 4.423}, "sites": [["Ce", "4c", 0, 0.1367, 0.25], ["Pt", "4c", 0, 0.4077, 0.25]], "relaxed_in": "r²SCAN", "starting_structure": "a measured one from the Crystallography Open Database"}, "ground_state": {"method": "r²SCAN", "program": "our DFT code", "energy_above_hull_meV_per_atom": 0, "magnetic_order": "ferromagnetic", "kind_of_order_is_decided_in_this_method": false}, "notes_on_the_results": {"notes": ["The remaining notes are on the crystal's structure and ground state.", "Learned potentials relaxed some other structures of this formula and put them higher, and DFT didn't calculate them, so one may still be lower.", "The magnetic order is undecided, since the lowest states are too close to rank with confidence."]}, "run_times": {"this_property": ["Our DFT code, r²SCAN single point with Bader charges (4 atoms, 2,160 k-points, spin-polarised): 2.6 min on 16 vCPUs (Intel Xeon)."]}}